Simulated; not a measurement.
{"formula": "BeSiN2", "space_group": "I-42d", "property": "Pockels effect", "method": {"name": "r²SCAN perturbation theory for χ⁽²⁾, the Raman tensors, the Born charges and the vibrations at Γ, in a clamped cell at 0 K and at low optical frequency", "program": "The DFT code for the response and the vibrations for the crystal's structure, with our own scripts for combining those by Veithen, Gonze and Ghosez's formula", "known_error": "In our tests on ten bulk crystals with gaps over 1.5 eV in r²SCAN, a main entry was typically 16% from the measured one and 0.6 to 1.3 times it, but three or four times off against films of AlN and GaN, and other entries were rougher."}, "notes": ["r is in Voigt's notation, with x, y and z along a, b and c. Symmetry gives the entries that aren't listed, and all change sign in the inverted crystal.", "Each largest value is over all polarisations of the light and directions of the field. The field's sense, which isn't given, is the one that makes r positive, and its parts' signs follow that.", "A field E changes the refractive index n by −n³rE/2.", "The remaining notes are on the crystal's structure and ground state.", "The gap in r²SCAN is typically 20 to 30% too narrow, by our tests."], "values": {"largest_r_pm_per_V": 0.18, "largest_n3r_pm_per_V": 1.6, "largest_n3r_over_the_permittivity_along_the_field_pm_per_V": 0.19, "of_the_largest_r": {"light_polarised": "at θ = 54° from z and φ = 45° from x", "field": "at θ = 57° from z and φ = 45° from x", "electrons_part_pm_per_V": -0.42, "ions_part_pm_per_V": 0.6, "clamped_permittivity_along_the_field": 8.3, "vibrations_that_give_most": [{"frequency_cm-1": 768, "part_pm_per_V": 0.19, "kinetic_energy": "56% on N and 42% on Si"}, {"frequency_cm-1": 872, "part_pm_per_V": 0.14, "kinetic_energy": "79% on N and 20% on Si"}, {"frequency_cm-1": 681, "part_pm_per_V": 0.12, "kinetic_energy": "83% on Be"}]}, "r_pm_per_V": {"r41": 0.16, "r63": 0.15}, "electrons_parts_pm_per_V": {"r41": -0.36, "r63": -0.37}, "ions_parts_pm_per_V": {"r41": 0.52, "r63": 0.52}, "refractive_indices_for_light_polarised": {"across c": 2.072, "along c": 2.081}}, "structure": {"cell": {"a": 4.051, "c": 8.116}, "sites": [["Be", "4a", 0, 0, 0], ["Si", "4b", 0, 0, 0.5], ["N", "8d", 0.2558, 0.25, 0.125]], "relaxed_in": "r²SCAN", "starting_structure": "a calculated one from the Alexandria database"}, "ground_state": {"method": "r²SCAN", "program": "dft", "energy_above_hull_meV_per_atom": 0, "magnetic_order": "none"}, "notes_on_the_results": {"notes": ["The electrons' response keeps r²SCAN's own gap, which is about 4.2 eV on its k-mesh, though a mesh can miss the band edges. The cell is clamped, as above its acoustic resonances, so the part that a piezoelectric strain adds is left out.", "The product n³r is largest for about the same light and field as r.", "The ratio of n³r to the clamped permittivity along the field is largest for about the same light and field as r.", "The largest r is a small remainder of larger parts that nearly cancel, so in proportion it's less sure than usual, and may depend much on the structure.", "The structure was relaxed with older ones."]}, "run_times": {"this_property": ["r²SCAN DFPT Γ-point phonons, permittivity and Born charges with their ground state (8 atoms, 128 k-points, further k-points of its own for the field's response): 38 s on 16 vCPUs (Intel Xeon).", "r²SCAN DFPT Raman tensors and χ⁽²⁾ with their ground state (8 atoms, 4×4×4 k-mesh, further k-points of its own for the field's response): 19 s on 16 vCPUs (Intel Xeon).", "Together these used 15 vCPU-minutes."]}}